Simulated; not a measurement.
{"formula": "Ac2SnCl2", "space_group": "P-3m1", "property": "electric field gradients and quadrupole couplings", "method": {"name": "r²SCAN+rVV10", "program": "dft", "known_error": "In our tests on 74 crystals, 83 quadrupole couplings of various elements lay typically 10% from the measured ones, and within 25% four times in five, though small ones can be far off."}, "notes": ["The gradients are for atoms at rest. Vzz is the tensor's principal value of largest size. A coupling is the size of eQVzz/h, for the isotope's tabulated quadrupole moment Q (Stone, IAEA, INDC(NDS)-0833, 2021).", "Spin–orbit coupling is left out, which can move the gradients at and beside Sn. In our tests it moved some heavy elements' by next to nothing, and Bi's in Bi₂Se₃ by over half.", "We haven't compared a gradient at Ac with measurement, so the known error doesn't cover it."], "caution": "The crystal's structure or ground state is in some doubt; see the notes after the results.", "structure": {"cell": {"a": 4.877, "c": 8.165}, "sites": [["Ac", "2d", "1/3", "2/3", 0.223], ["Sn", "1a", 0, 0, 0], ["Cl", "2d", "1/3", "2/3", 0.6139]], "relaxed_in": "r²SCAN+rVV10", "starting_structure": "a calculated one from the Alexandria database"}, "values": {"sites": {"Ac": {"Vzz_1e21_V_per_m2": 2.13, "asymmetry": 0.0}, "Sn": {"Vzz_1e21_V_per_m2": -0.038, "asymmetry": 0.0}, "Cl": {"Vzz_1e21_V_per_m2": -0.107, "asymmetry": 0.0, "Vzz_axis": "along c (towards a neighbouring Ac)", "isotope": "35Cl", "quadrupole_coupling_size_MHz": 0.211, "highest_NQR_line_MHz": 0.106}}}, "ground_state": {"method": "r²SCAN+rVV10", "program": "dft", "energy_above_hull_meV_per_atom": 12, "magnetic_order": "none"}, "notes_on_the_results": {"notes": ["By Löwdin's projections, Cl's p orbital along the axis of Vzz holds 1.78 electrons, and the two across it 1.79 each on average. These counts move charge from anions to cations, so they compare only between sites with like neighbours, and to about 0.03 electron. In our tests an imbalance of under 0.2 electron followed the gradient poorly.", "The remaining notes are on the crystal's structure and ground state.", "At its size, the gap in r²SCAN+rVV10 is typically 20 to 40% too narrow, by our tests, and can be under half the real one."]}, "run_times": {"this_property": ["r²SCAN+rVV10 single point with electric field gradients (5 atoms, 288 k-points): 19 s on 4 vCPUs (Intel Xeon).", "r²SCAN+rVV10 single point (5 atoms, 288 k-points): 19 s on 4 vCPUs (Intel Xeon).", "Together these used 2.5 vCPU-minutes."]}}